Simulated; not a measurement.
{"formula": "CsNpVBr6", "space_group": "P312", "property": "magnetic ground state among collinear orders", "method": {"name": "r²SCAN+U+rVV10 (U = 1 eV on V)", "program": "dft", "known_error": "On oxides and halides with a U in our tests, it told rightly whether a magnet has a net moment or is an antiferromagnet in 158 of 184, missed measured ordered moments by 0.3 μB on average, and gave an order to 10 of 11 that really have none."}, "notes": ["The moments are spins alone, and a site's is that within a sphere whose radius is about 0.4 of its atom's shortest bond.", "The values with spin–orbit coupling rest on a further run, with no atom moved and the spins started along c. All the others leave it out. A small change in an actinide's spin doesn't show that the coupling matters little.", "A partly filled 5f shell has several states in r²SCAN, and a calculation can end in one that is up to 0.1 eV per atom above the lowest, with another gap and another ranking of the magnetic orders.", "The moments on neptunium are the spins alone, without the orbital moment, which opposes the spin and is usually as large or larger. The real moments on neptunium, and their order, may be quite different, or they may vanish.", "r²SCAN puts the filled 5f levels of neptunium too high and the empty ones too low, so the real gap may be much wider than r²SCAN's, as it was by 1.5 to 2 eV in our tests of three dioxides.", "With spin–orbit coupling a gap in r²SCAN+U+rVV10 is usually too narrow, so it needn't be nearer the real one than the gap without."], "caution": "Some of these results are doubtful; see the notes after them.", "structure": {"cell": {"a": 7.095, "c": 8.128}, "sites": [["Cs", "1a", 0, 0, 0], ["Np", "1d", "1/3", "2/3", 0.5], ["V", "1f", "2/3", "1/3", 0.5], ["Br", "6l", 0.3722, 0.0251, 0.3049]], "relaxed_in": "r²SCAN+U+rVV10 (U = 1 eV on V)", "starting_structure": "a calculated one from the Alexandria database"}, "values": {"magnetic_order": "antiferromagnetic", "kind_of_order_is_decided_in_this_method": true, "net_moment_μB_per_formula_unit": 0.0, "site_moments_μB": {"Np": [3.76, -3.76], "V": [2.59, -2.59]}, "with_spin_orbit": {"sizes_of_spin_moments_μB": {"Np": 3.63, "V": 2.59}}, "without_it_on_the_same_k_points": {"sizes_of_spin_moments_μB": {"Np": 3.76, "V": 2.59}}, "list_of_orders_from_another_structure_or_filling": [{"order": "the ground state's order (spins opposed in 2/3 of the Np–V pairs at 4.15 Å and all of the Np–Np pairs at 7.98 Å)", "energy_meV_per_magnetic_atom": -40}, {"order": "spins opposed in 2/3 of the Np–V pairs at 4.15 Å and none of the Np–Np pairs at 7.98 Å", "energy_meV_per_magnetic_atom": -40}, {"order": "spins opposed in none of the Np–V pairs at 4.15 Å and all of the Np–Np pairs at 7.98 Å", "energy_meV_per_magnetic_atom": -17.8}, {"order": "spins opposed in all of the Np–V pairs at 4.15 Å and all of the Np–Np pairs at 7.98 Å", "energy_meV_per_magnetic_atom": -12.7}, {"order": "Np opposed to V (spins opposed in all of the Np–V pairs at 4.15 Å and none of the Np–Np pairs at 7.98 Å)", "energy_meV_per_magnetic_atom": -12.7}, {"order": "parallel spins", "energy_meV_per_magnetic_atom": 0}]}, "ground_state": {"method": "r²SCAN+U+rVV10", "program": "dft", "energy_above_hull_meV_per_atom": 88}, "notes_on_the_results": {"notes": ["By their coarse meshes of k-points, the list's energies can be several meV off.", "Spins are opposed in 2/3 of the Np–V pairs at 4.10 Å. The spins form (101) layers 1.6 to 3.3 Å apart, two up and two down.", "This is the lowest state found from eight collinear starts. The list's distances and energies, per Np or V atom, are from rougher runs with fewer k-points, on the structure to which parallel spins first relaxed. With the two compared states relaxed and with the full k-points, this state lies 5.7 meV per Np or V atom below parallel spins. The list leaves out further states, from +74 up.", "Parallel spins gain 41 meV per Np or V atom by a distortion that changes the crystal's symmetry, to which an opposed order led, and the comparison allows for that. Much of that gain may come from another filling of the f orbitals, and not from the atoms' moves.", "In its magnetic order, a distortion strains the crystal by up to 1.3% and shifts atoms by up to 0.07 Å, which is averaged out in the structure that is given.", "The list is from before parallel spins gained 41 meV per Np or V atom, so its differences hold much of that gain, and aren't couplings of the spins."]}}